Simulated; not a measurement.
{"formula": "Na5WO6", "space_group": "C2/m", "property": "magnetic ground state among collinear orders", "method": {"name": "r²SCAN", "program": "dft", "known_error": "On oxides and halides that come out as metals without a U in our tests, it told rightly whether a magnet has a net moment or is an antiferromagnet in 25 of 44, and gave moments to 32 of 38 that have no magnetic order. Its competing phases and elements may have used any of our builds. Put on one zero, their energies agreed within 0.13 meV per atom in nine of ten, but about one magnetic run in fifty ended in another state."}, "notes": ["The moments are spins alone, and a site's is that within a sphere whose radius is about 0.4 of its atom's shortest bond.", "A label such as O1 counts that element's sites, in the structure's order.", "The values with spin–orbit coupling rest on a further run, with no atom moved and the spins started along c. All the others leave it out.", "Without a U, r²SCAN can turn an insulating oxide or halide with moments into a metal.", "r²SCAN can give a metal moments that are too large, or that the real one lacks, and can choose the wrong order."], "caution": "Some of these results are doubtful; see the notes after them.", "values": {"magnetic_order": "ferromagnetic", "kind_of_order_is_decided_in_this_method": false, "net_moment_μB_per_formula_unit": 1.0, "magnetisation_T": 0.08, "site_moments_μB": {"W": -0.04, "O1": 0.25, "O2": 0.12}, "spin_polarisation_at_fermi_level_percent": -100, "whole_band_gap_of_the_insulating_spin_eV": 4.09, "with_spin_orbit": {"sizes_of_spin_moments_μB": {"O": {"from": 0.12, "to": 0.25}}, "net_spin_moment_μB_per_formula_unit": 1.0}, "without_it_on_the_same_k_points": {"sizes_of_spin_moments_μB": {"O": {"from": 0.12, "to": 0.25}}, "net_spin_moment_μB_per_formula_unit": 1.0}, "list_of_orders": [{"order": "parallel spins", "energy_meV_per_magnetic_atom": 0}, {"order": "spins opposed in none of the O1–O1 pairs at 3.27 Å, none at 3.31 Å and all at 5.37 Å", "energy_meV_per_magnetic_atom": 1.3}, {"order": "spins opposed in all of the O1–O1 pairs at 3.27 Å, none at 3.31 Å and none at 5.37 Å", "energy_meV_per_magnetic_atom": 3.2}, {"order": "spins opposed in none of the O1–O1 pairs at 3.27 Å, all at 3.31 Å and half at 5.37 Å", "energy_meV_per_magnetic_atom": 3.3}]}, "structure": {"cell": {"a": 5.686, "b": 9.782, "c": 5.604, "beta": 111}, "sites": [["Na", "2a", 0, 0, 0], ["Na", "4g", 0, 0.3224, 0], ["Na", "4h", 0, 0.1689, 0.5], ["W", "2d", 0, 0.5, 0.5], ["O", "4i", 0.2929, 0, 0.7085], ["O", "8j", 0.211, 0.3605, 0.7164]], "relaxed_in": "r²SCAN", "starting_structure": "a calculated one from the Alexandria database"}, "ground_state": {"method": "r²SCAN", "program": "dft", "energy_above_hull_meV_per_atom": 66}, "notes_on_the_results": {"notes": ["By their coarse meshes of k-points, the list's energies can be several meV off.", "The polarisation is averaged over about 0.1 eV, and is negative since it favours the minority spin.", "The magnetic order is undecided, since the lowest states are too close to rank with confidence. One of them has opposed spins and no net moment, and the values are for another.", "This is the lowest state found from 13 collinear starts. The list's distances and energies, per magnetic atom, are from rougher runs with fewer k-points, on the structure relaxed from parallel spins. With the full k-points, and relaxed only where that promised a gain, the best other state lies 1.3 meV per magnetic atom higher. The list leaves out further states, from +3.6 up. The atoms that count as magnetic here are 1/3 of the O.", "The ground state's Fermi level lies about 0.2 eV below a gap of about 3.7 eV, with 1 hole between them for every 12 atoms. It is a half-metal, with its gap in the majority spin."]}}